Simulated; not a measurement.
{"formula": "Rb3Sr2RuO6", "space_group": "C2/m", "property": "effective masses", "method": {"name": "r²SCAN without spin–orbit coupling or phonons, as the bare bands' conductivity masses, averaged over each edge's carriers at 300 K", "program": "The DFT code and BoltzTraP2 26.3.1"}, "notes": ["A carrier's mass is the harmonic mean over directions.", "The distance to the next band is the least at one k-point, among the states within 0.1 eV of the edge.", "The moments are held in their order, which a real crystal may have lost at 300 K. Another order, even of nearly the same energy, can halve or double a heavy mass.", "Values are capped at 50 mₑ. A heavier mass is only rough, and the interpolation's noise can make it far too light.", "The remaining notes are on the crystal's structure and ground state.", "r²SCAN can choose the wrong magnetic order, or give one to a crystal that really has none."], "caution": "Some of these results are doubtful; see the notes after them.", "values": {"electron_mass_mₑ": 8.1, "electron_masses_by_direction_mₑ": {"along a": 2.8, "along b": "over 50", "normal to the ab plane": "over 50"}, "electron_density_of_states_mass_mₑ": 12, "effective_density_of_conduction_states_at_300_K_per_cm3": 1.1e+21, "distance_to_the_next_conduction_band_of_its_spin_eV": 0.01, "hole_mass_mₑ": 9.1, "hole_masses_by_direction_mₑ": {"along a": 3.3, "normal to the ab plane": "over 50", "along b": "over 50"}, "hole_density_of_states_mass_mₑ": 15, "effective_density_of_valence_states_at_300_K_per_cm3": 1.5e+21, "distance_to_the_next_valence_band_of_its_spin_eV": 0.0}, "structure": {"cell": {"a": 6.098, "b": 10.554, "c": 6.684, "beta": 107.63}, "sites": [["Rb", "2a", 0, 0, 0], ["Rb", "4g", 0, 0.3339, 0], ["Sr", "4h", 0, 0.1667, 0.5], ["Ru", "2d", 0, 0.5, 0.5], ["O", "4i", 0.2864, 0, 0.6795], ["O", "8j", 0.196, 0.3634, 0.6775]], "relaxed_in": "r²SCAN", "starting_structure": "a calculated one from the Alexandria database"}, "ground_state": {"method": "r²SCAN", "program": "dft", "energy_above_hull_meV_per_atom": 11, "magnetic_order": "antiferromagnetic"}, "notes_on_the_results": {"notes": ["Electrons: 2.76 mₑ along a, 180 along b and 410 normal to the ab plane, with a harmonic mean of 8.10. Their density-of-states mass, with all bands and valleys, is 12.5 mₑ. At the edge's own wavevector, the next band of its spin lies 0.14 eV higher. Among the states within 0.1 eV of the edge, that vertical distance falls to about 0.01 eV.", "Holes: 3.30 mₑ along a, 55 normal to the ab plane and 110 along b, with a harmonic mean of 9.09. Their density-of-states mass, with all bands and valleys, is 15.0 mₑ. At the edge's own wavevector, the next band of its spin lies 0.07 eV lower. Among the states within 0.1 eV of the edge, that vertical distance falls to zero.", "The gap of these bands, 1.71 eV, is well under HSE06's, 3.04, so their edges may be other states than the real ones, or have other shapes.", "The magnetic cell is twice as large as the crystal's primitive cell. That folds the bands, so the next band can be the same one, brought from another wavevector.", "The remaining notes are on the crystal's structure and ground state.", "Without a U, the gap in r²SCAN of a compound with moments on an open d shell can be several times too narrow.", "The ground state leaves out spin–orbit coupling, which is strong on Ru, and can change or remove the moments, and with them the order and any gap."], "on_the_method": {"known_error": "We have no test on magnets or on bands as narrow as its electrons' and holes', whose masses depend strongly on the functional, and whose real carriers often hop as small polarons."}}, "run_times": {"this_property": ["r²SCAN single point with band energies, 5 runs (24 atoms, 96 k-points, spin-polarised): from 62 s (bands at 44 k-points) to 2.1 min (bands at 320 k-points) on 16 vCPUs (Intel Xeon), summing to 7.6 min.", "BoltzTraP2, band interpolation and Boltzmann transport (24 atoms, 12 bands, 569 irreducible k-points): 5 s on 4 vCPUs (AMD EPYC).", "Together these used 2.0 vCPU-hours."]}}